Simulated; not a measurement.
{"formula": "MgSe0.489S0.511", "space_group": "F-43m", "property": "random alloy", "of": {"alloy": "MgSe1-xSx", "x": 0.511}, "method": {"name": "r²SCAN+rVV10 on a special quasirandom cell of 90 atoms, at 0 K and without the entropy of mixing; the gap is HSE06's without spin–orbit coupling, self-consistent on one k-point, plus what a dense mesh adds in the end members, and with degenerate band edges averaged", "program": "The DFT code, and icet 4.0 for the arrangement", "known_error": "In our tests on 14 alloys of tetrahedral semiconductors, the gap (with spin–orbit coupling, where that was calculated) was on average 0.2 eV narrower than the measured one (mostly at low temperature); outside the nitrides the bowing was on average 0.1 eV off, and usually too small; and six alloys' interaction parameters lay on average 0.03 eV from those fitted to phase diagrams, usually above."}, "notes": ["The distances are means over each shared site's 4 nearest atoms.", "The formation energy is relative to hcp Mg, trigonal Se and orthorhombic S₈."], "structure": {"cell": {"a": 5.782}, "sites": [["Mg", "4a", 0, 0, 0], [{"Se": 0.489, "S": 0.511}, "4c", 0.25, 0.25, 0.25]], "relaxed_in": "r²SCAN+rVV10", "starting_structure": "one between the relaxed MgSe and MgS, both begun in the structure of MgSe, which is a calculated one from the Open Quantum Materials Database"}, "values": {"band_gap_eV": 3.94, "band_gap_with_spin_orbit_eV": 3.85, "gap_type": "direct", "valence_top_at": "Γ", "conduction_bottom_at": "Γ", "bowing_at_this_x_eV": 0.74, "bowing_with_spin_orbit_eV": 0.8, "end_members_gaps_in_this_structure_eV": {"MgSe": 3.67, "MgS": 4.57}, "mixing_energy_meV_per_atom": 5.6, "interaction_parameter_eV_per_shared_site": 0.045, "formation_energy_eV_per_atom": -1.542, "density_g_per_cm3": 2.72, "volume_Å3_per_atom": 24.17, "volume_above_vegards_law_percent": -0.1, "mean_nearest_neighbour_distances_Å": {"Mg–Se": 2.55, "Mg–S": 2.46}}, "ground_state": {"method": "r²SCAN+rVV10", "program": "dft", "energy_above_hull_meV_per_atom": 47}, "notes_on_the_results": {"notes": ["The gap with spin–orbit coupling is HSE06's, less the 0.09 eV that the coupling takes from r²SCAN+rVV10's gap in this cell.", "Among measured and predicted phases the hull is of MgS (Fm-3m) and MgSe (Fm-3m), and lies 41 meV per atom below the end members in this structure, from which the mixing energy is taken.", "The structure is the supercell's average, in MgSe's symmetry, and the atoms lie up to 0.18 Å from its sites. A learned potential took the relaxation's first steps, and DFT finished it."]}, "run_times": {"this_property": ["r²SCAN+rVV10 single point, 2 runs (2 atoms): 4 s (6×6×6 k-mesh, spin-polarised) and 6 s (9×9×9 k-mesh) on 4 vCPUs (Intel Xeon).", "r²SCAN+rVV10 relaxation (2 atoms, 6×6×6 k-mesh, 4 steps): 7 s on 4 vCPUs (Intel Xeon).", "r²SCAN+rVV10 single point with band energies, 2 runs (2 atoms, 6×6×6 k-mesh): 3 s (bands at 2 k-points) and 4 s (bands at 45 k-points) on 4 vCPUs (AMD EPYC).", "The learned potential PET-MAD, first guess at the structure, which DFT may not use (2 atoms): 14 s on 4 vCPUs (AMD EPYC).", "r²SCAN+rVV10 single point, 4 runs (2 atoms): from 4 s (6×6×6 k-mesh, spin-polarised) to 10 s (360 k-points) on 4 vCPUs (AMD EPYC), summing to 28 s.", "r²SCAN+rVV10 relaxation (2 atoms, 6×6×6 k-mesh, 4 steps): 6 s on 4 vCPUs (AMD EPYC).", "r²SCAN+rVV10 relaxation (90 atoms, 2×2×2 k-mesh, 3 steps): 71 s on 16 vCPUs (AMD EPYC).", "r²SCAN+rVV10 single point with band energies, 4 runs (2 atoms): from 4 s (6×6×6 k-mesh, bands at 9 k-points) to 6 s (45 k-points, bands at 3 k-points) on 4 vCPUs (AMD EPYC), summing to 20 s.", "r²SCAN+rVV10 single point with band energies (90 atoms, 1 k-point, bands at 1 k-point): 18 s on 16 vCPUs (AMD EPYC).", "The learned potential PET-MAD, relaxations of the shaken end members, with the choice of their supercell (90 atoms): 65 s on 4 vCPUs (AMD EPYC).", "HSE06 single point with band energies, 4 runs (2 atoms, bands at 3 k-points): from 5 s (5×5×5 k-mesh) to 9 s (45 k-points) on 16 vCPUs, summing to 27 s.", "icet and the learned potential PET-MAD, search for a special quasirandom structure, and its relaxation to start DFT from (90 atoms): 57 s on 4 vCPUs (AMD EPYC).", "r²SCAN+rVV10+SOC single point with band energies, 2 runs (2 atoms, 45 k-points, bands at 3 k-points): 6 to 9 s each on 4 vCPUs (AMD EPYC).", "r²SCAN+rVV10+SOC single point with band energies (90 atoms, 1 k-point, bands at 1 k-point): 69 s on 16 vCPUs (AMD EPYC).", "HSE06 single point with unfolded bands (90 atoms, 1 k-point, bands at 1 k-point): 13 min on 16 vCPUs (AMD EPYC).", "Together these used 4.7 vCPU-hours.", "Its runs, timed or not, include those on its pure end members."]}}